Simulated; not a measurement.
{"formula": "ZrCoGa", "space_group": "P-62m", "property": "dilute substitutional solute", "of": {"solute": "V"}, "method": {"name": "r²SCAN supercell, relaxed in a fixed cell and corrected for its strain", "program": "dft", "known_error": "In pure non-magnetic metals, plain r²SCAN missed 22 measured heats of solution by 0.13 eV on average and up to 0.5, 32 changes of volume by 0.6 Å³ and up to 3.8, with transition metals' the worst, and 18 bindings with a vacancy by 0.07 eV and up to 0.2, and all three heats at saturation were 0.3 to 0.7 eV too high; no compound was checked; no magnet was checked in this functional."}, "notes": ["One atom of V took the place of one of Ga or Zr or Co in a ferrimagnetic supercell of 54 atoms that repeats every 9.6 Å, and the atoms were relaxed in the fixed cell. Each of five unlike sites was calculated.", "An element's sites are numbered in the order in which the structure lists them.", "The remaining notes are on the crystal's structure and ground state.", "r²SCAN puts the magnetic metals Cr, Fe and Co too low in energy beside many of their compounds, so one that has been made can seem unstable, most of all where that element is among its competing phases.", "r²SCAN can give a metal moments that are too large, or that the real one lacks, and can choose the wrong order."], "caution": "The crystal's structure or ground state is in some doubt; see the notes after the results.", "values": {"replaces": "Ga", "heat_of_solution_from_its_element_eV": 0.21, "chemical_potential_of_the_replaced_atom_for_that_heat_from_its_element_eV": -0.96, "heat_of_solution_at_saturation_eV": 0.38, "change_of_volume_Å3_per_solute_atom": 1.2, "solute_moment_μB": -0.7}, "structure": {"cell": {"a": 7.006, "c": 3.277}, "sites": [["Zr", "3f", 0.3998, 0, 0], ["Co", "1a", 0, 0, 0], ["Co", "2d", "1/3", "2/3", 0.5], ["Ga", "3g", 0.7348, 0, 0.5]], "relaxed_in": "r²SCAN", "starting_structure": "a calculated one from the Materials Project"}, "ground_state": {"method": "r²SCAN", "program": "dft", "energy_above_hull_meV_per_atom": 5, "magnetic_order": "ferrimagnetic", "kind_of_order_is_decided_in_this_method": false}, "notes_on_the_results": {"notes": ["Its heat of solution on Ga is 0.21 eV, counted from bcc V (space group Im-3m). That is for the growth of the host that favours the solute most, with a chemical potential, counted from the element at 0 K, of −0.96 eV for Ga, in equilibrium with solid ZrGa from the Materials Project, solid Co₂ZrGa from the Materials Project and solid ZrCo from the Materials Project. The heat would be 0.46 eV on Zr, 0.89 eV on Co1, 1.21 eV on Co2 and 1.39 eV on Co2, in the growth that favours each. So those differences needn't be site preferences. The V prefers the site of Ga to that of Zr by 0.63 eV where the host is grown poorest in Ga, and the site of Zr to that of Ga by 0.13 eV where it is poorest in Zr or Co. At saturation the heat on Ga is 0.38 eV, with chemical potentials, counted from the elements at 0 K, of −0.17 eV for V and −0.96 eV for Ga, in equilibrium with solid Co₂ZrGa from the Materials Project, solid VCo from the Materials Project and solid ZrCo from the Materials Project. The higher the heat at saturation, the less dissolves.", "With the V on Ga, relaxing moves the nearest atoms: 4 Co by between 0.11 Å inwards and 0.03 Å outwards; 6 Zr by 0.03 Å outwards on average. The V ends 0.42 Å off the site, and as nearest neighbours has 4 Co at 2.22 to 2.79 Å, 2 Ga at 2.77 Å and 6 Zr at 2.97 to 3.22 Å. By the cell's stress and the host's bulk modulus, each atom of V would swell the crystal by 1.2 Å³, or 8% of a mean atom's volume. The V has a moment of 0.67 μB, against the host's. It changes the crystal's net moment by −2.03 μB.", "On Zr the V would change the volume by −8.0 Å³, has a moment of 0.53 μB against the host's, and has 5 Co at 2.56 to 2.68 Å and 6 Ga at 2.80 to 2.90 Å. On Co1 it would change the volume by +8.1 Å³, has a moment of 2.15 μB against the host's, and has 6 Ga at 2.59 Å and 3 Zr at 2.87 Å. On Co2 it would change the volume by +7.3 Å³, has a moment of 2.13 μB against the host's, and has 3 Ga at 2.65 Å and 6 Zr at 2.77 Å. On Co2 it would change the volume by +7.3 Å³, has a moment of 2.17 μB along the host's, and has 3 Ga at 2.65 Å and 6 Zr at 2.77 Å.", "No site between the atoms was calculated. Each cell was relaxed again after the V had been pushed 0.3 Å off its place, so that no symmetry could hold it. That gained no more than 0.02 eV. A lower form may still have been missed. Zero-point motion and the entropy of vibrations are left out.", "The remaining notes are on the crystal's structure and ground state.", "The magnetic order is undecided, since most of the net moment is that of Co spins, alone or in chains or layers, on which the other spins' couplings largely cancel, and no order was obtained that differs only in that these alternate."]}, "run_times": {"this_property": ["Choice of a supercell: 2 s on 16 vCPUs (AMD EPYC).", "r²SCAN single point, 18 runs (spin-polarised): from 49 s (54 atoms, 3×3×3 k-mesh) to 15 min (54 atoms, 175 k-points) on 16 vCPUs (AMD EPYC), summing to 63 min.", "r²SCAN relaxation in a fixed cell, 15 runs (54 atoms, 3×3×3 k-mesh, spin-polarised): from 74 s (4 steps) to 6.8 min (8 steps) on 16 vCPUs (AMD EPYC), summing to 49 min.", "Together these used 30 vCPU-hours.", "Its runs, timed or not, include those on the perfect crystal, but not any shared ones behind its elements' energies and its competing phases."]}}